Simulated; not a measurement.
{"formula": "La2NiIr2", "space_group": "Immm", "property": "Bader charges", "method": {"name": "r²SCAN, with Bader's analysis of the density", "program": "our DFT code", "known_error": "In our tests on over 100 crystals, our DFT code's and VASP's mean charges of an element differed by 0.01 e in the median, and by about 0.3 e at most, in perchlorates, where our DFT code's match a calculation with all the electrons."}, "notes": ["A Bader charge is not an oxidation state: in a salt it's usually smaller, and in an alloy it also counts how the atoms share the space.", "Our own script averages the atoms' charges, and gives any maximum of the density on a bond between two like atoms of a non-metal or metalloid to those atoms.", "Electrons between the atoms, as in an electride, count as an atom's unless the density has a maximum there.", "The values leave out spin–orbit coupling."], "structure": {"cell": {"a": 4.28, "b": 5.672, "c": 8.653}, "sites": [["La", "4i", 0, 0, 0.3047], ["Ni", "2b", 0, 0.5, 0.5], ["Ir", "4g", 0, 0.242, 0]], "relaxed_in": "r²SCAN", "starting_structure": "a calculated one from the Alexandria database"}, "values": {"mean_charges_e": {"La": 1.41, "Ni": -0.23, "Ir": -1.29}, "mean_basin_volumes_Å3": {"La": 20.9, "Ni": 16.1, "Ir": 23.6}}, "ground_state": {"method": "r²SCAN", "program": "our DFT code", "energy_above_hull_meV_per_atom": 43, "magnetic_order": "none"}, "run_times": {"this_property": ["Our DFT code, r²SCAN single point with Bader charges (5 atoms, 864 k-points): 25 s on 4 vCPUs (AMD EPYC)."]}}